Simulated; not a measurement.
{"formula": "TlBiHgCl6", "space_group": "P-31c", "property": "orbital make-up of the electronic states", "method": {"name": "r²SCAN+rVV10, with Löwdin's projections of the states", "program": "our DFT code", "known_error": "In our tests on 61 crystals, our DFT code and VASP agreed within 0.05 eV on a centre and 1 point on a share nine times in ten, but another choice of orbitals often changes a share by 10 to 60% of itself, and typically moves a centre by 0.1 eV, or by 0.3 for an early metal's d and 0.7 for a metal's p."}, "notes": ["Our DFT code projects the states on free atoms' orbitals, made orthogonal by Löwdin's method, and our own script averages over energy, so counts and shares are approximate.", "A shell's centre is the mean energy of the middle 80% of its filled states, over all its element's atoms, and its marks are the means around their 10% and 90% points. Its count includes its share of the bonds, so a formally empty shell has one too.", "Energies are from the valence-band top, and states are counted down to −17 eV. A shell may have gaps between its marks, so its centre is a mean and needn't be a level. Weight in a distant band can pull a mark far out, and the centre too.", "The shares of the highest filled and the lowest empty state are means over any states that are degenerate with them. Those within 0.3 eV can differ, since a flatter band nearby can outweigh that state.", "These states are calculated without spin–orbit coupling, which would split Bi 6p, Hg 5d and Tl 6p.", "The remaining notes are on the crystal's structure and ground state.", "Without spin–orbit coupling, the gap in r²SCAN+rVV10 of a compound of Pb, Bi or Po can be far wider than the real one, as it is in PbTe and Bi₂Te₃.", "With spin–orbit coupling a gap in r²SCAN+rVV10 is usually too narrow, so it needn't be nearer the real one than the gap without."], "caution": "Some of these results are doubtful; see the notes after them.", "structure": {"cell": {"a": 7.003, "c": 13.265}, "sites": [["Tl", "2b", 0, 0, 0], ["Bi", "2c", "1/3", "2/3", 0.25], ["Hg", "2d", "2/3", "1/3", 0.25], ["Cl", "12i", 0.0048, 0.3756, 0.6326]], "relaxed_in": "r²SCAN+rVV10", "starting_structure": "a calculated one from the Alexandria database"}, "values": {"filled_shells": {"Tl 6s": {"electrons_per_atom": 2.0, "centre_eV": -2.84, "lower_mark_eV": -4.7, "upper_mark_eV": -0.2}, "Tl 6p": {"electrons_per_atom": 0.7, "centre_eV": null, "lower_mark_eV": null, "upper_mark_eV": -1.3}, "Bi 6s": {"electrons_per_atom": 2.0, "centre_eV": -9.16, "lower_mark_eV": -13.1, "upper_mark_eV": -1.8}, "Bi 6p": {"electrons_per_atom": 1.8, "centre_eV": null, "lower_mark_eV": null, "upper_mark_eV": -2.8}, "Hg 5d": {"electrons_per_atom": 10.0, "centre_eV": -5.56, "lower_mark_eV": -5.8, "upper_mark_eV": -3.7}, "Cl 3p": {"electrons_per_atom": 5.5, "centre_eV": -2.05, "lower_mark_eV": -4.1, "upper_mark_eV": -0.8}}, "shares_within_0.3_eV_of_the_valence_band_top_percent": {"Cl 3p": 67, "Tl 6s": 24, "Bi 6s": 4, "Hg 5d": 3, "the rest": 1}, "shares_within_0.3_eV_of_the_conduction_band_bottom_percent": {"Cl 3p": 32, "Tl 6p": 5, "Bi 6p": 1, "the rest": 62}, "shares_of_the_highest_filled_state_percent": {"Cl 3p": 69, "Tl 6s": 18, "Bi 6s": 11, "Hg 5d": 1, "the rest": 1}, "shares_of_the_lowest_empty_state_percent": {"Cl 3p": 30, "Tl 6p": 6, "the rest": 63}}, "ground_state": {"method": "r²SCAN+rVV10", "program": "our DFT code", "energy_above_hull_meV_per_atom": 44, "magnetic_order": "none"}, "notes_on_the_results": {"notes": ["Part of Tl 6p lies far down, among the s bands, which pull its lower mark down to −14.6 eV, and can pull its centre too, which comes out at −5.29 eV, so neither is given as a value.", "Part of Bi 6p lies far down, among the s bands, which pull its lower mark down to −14.5 eV, and can pull its centre too, which comes out at −4.89 eV, so neither is given as a value.", "The rest of the states lies in shells that aren't named, such as most elements' outer s, or in no orbital, as between the atoms. At the conduction-band bottom it is so large that the named shells are a poor description. Most metals' empty p shells aren't projected on, so their neighbours' counts and shares take in part of that weight."]}, "run_times": {"this_property": ["Our DFT code, r²SCAN+rVV10 single point with density of states (18 atoms, 48 k-points, 405-point k-mesh for the density of states): 26 s on 16 vCPUs (AMD EPYC)."]}}